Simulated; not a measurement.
{"formula": "Ni5CuGa3", "space_group": "P6_3/mcm", "property": "plasma frequency and Fermi velocity", "method": {"name": "r²SCAN", "program": "The DFT code and BoltzTraP2 26.3.1", "known_error": "In our tests on 28 metals, its plasma frequencies missed the measured ones by 13% in the median and were mostly too high, most of all in the magnets Fe and FeSn, at 1.7 and 2.6 times the measured."}, "notes": ["BoltzTraP2 interpolated the bands from 560 irreducible k-points. The sums over the Fermi surface are at 300 K, without spin–orbit coupling. The plasma frequency is Drude's, unscreened. All electrons are taken to have one mean free path λ, which isn't calculated. Correlations that make electrons heavier are left out."], "values": {"plasma_frequency_eV": 4.22, "rms_fermi_velocity_1e5_m_per_s": 3.96, "resistivity_times_mean_free_path_1e-16_ohm_m2": 12.1, "lowest_plasma_frequency_eV": 4.05, "highest_plasma_frequency_eV": 4.3, "resistivity_times_mean_free_path_along_best_axis_1e-16_ohm_m2": 11.9, "resistivity_times_mean_free_path_along_worst_axis_1e-16_ohm_m2": 12.3}, "structure": {"cell": {"a": 6.973, "c": 4.96}, "sites": [["Ni", "4d", "1/3", "2/3", 0], ["Ni", "6g", 0.3143, 0, 0.25], ["Cu", "2b", 0, 0, 0], ["Ga", "6g", 0.646, 0, 0.25]], "relaxed_in": "r²SCAN", "starting_structure": "a calculated one from the Alexandria database"}, "ground_state": {"method": "r²SCAN", "program": "dft", "energy_above_hull_meV_per_atom": 35, "magnetic_order": "none"}, "notes_on_the_results": {"notes": ["The plasma frequency is 4.30 eV in the ab plane and 4.05 along c, with a root mean square of 4.22. On their own k-mesh, these sums have 0.51 states per eV and atom at the Fermi level.", "The resistivity times λ is 11.9 × 10⁻¹⁶ Ω m² in the ab plane and 12.3 along c, with a harmonic mean of 12.1."]}, "run_times": {"this_property": ["r²SCAN single point with band energies, 7 runs (18 atoms, 288 k-points): from 13 s (bands at 48 k-points) to 1.9 min (bands at 560 k-points) on 16 vCPUs, summing to 6.6 min.", "BoltzTraP2, band interpolation and Boltzmann transport, 4 runs (18 atoms, 9 bands): from 4 s (48 irreducible k-points) to 7 s (560 irreducible k-points) on 4 vCPUs (Intel Xeon), summing to 22 s.", "Together these used 1.8 vCPU-hours."]}}